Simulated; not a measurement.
{"material": "amorphous ZrO₂", "defect": "Co in place of Zr", "method": "These results are calculated by density functional theory, in the hybrid HSE06 unless a key names another functional. The film is modelled by 6 periodic cells, with no surface, which were chosen from 12 for a low energy and a wide gap. First the learned potential PET-MAD-S 1.6 quenched them from the melt at about 70 K/ps, with springs to keep hot anions from pairing. r²SCAN then aged each by keeping whichever of over 100 local disturbances lowered it, and r²SCAN+rVV10 relaxed it to zero stress. Plain r²SCAN then relaxed its atoms once more. Each site is a random Zr atom of a cell. The film only relaxes about the defect, and isn't melted or annealed with it, so an impurity that was there during growth may be bonded otherwise. Our plane-wave PAW DFT code relaxed each charge at fixed volume and spin, first in r²SCAN (500 eV) from distorted starts and from the neighbouring charges' structures, and then in HSE06 (450 eV) from the best of those, at Γ. Spin–orbit coupling and zero-point motion are left out. Charged cells have Kumagai and Oba's correction, and vertical levels that of Gake et al., both in our own code, with the film's dielectric constants from perturbation theory in r²SCAN, at Γ in one to three of its cells.", "known_error": "In our tests, mostly on vacancies, H and main-group guests in oxides and nitrides, a site's thermodynamic level in HSE06 moved by 0.05 eV in VASP at the same structures (root mean square), by 0.2 in a cell four times as large, and by 0.2 with 60% more starts, which moved a mean of six sites by 0.1. Most hardly moved, and a few by 1 eV or more. Those starts moved HSE06's vertical levels by 0.4 eV, and formation energies in both HSE06 and r²SCAN by 0.2, apart from two sites in Si₃N₄. Where we compared them, HSE06's gaps of such cells lay from about 1.5 eV under measured ones (SiO₂ and AlN) to about 1 over (Nb₂O₅), so whether a level near an edge is in a real film's gap isn't settled.", "check_against_measurements": "In HSE06, eleven vertical levels in amorphous oxides were 0.9 eV from measured absorption, photoemission and detrapping energies (root mean square), which misses our bar of 0.6, though an absorption also has the attraction that these leave out. The error in a change was 1.2 eV, against 2.1 for predicting none. HSE06's thermodynamic levels in two silicate glasses failed against redox potentials in melts: under 80% of pairs were in order, and changes were worse than predicting none. A melt compensates each charge and these cells don't, and the errors follow the defect's charge, by about 1 eV for each unit.", "definitions": "A level is the Fermi level at which two relaxed charges are equal in energy, whatever barrier lies between them. A vertical level keeps the atoms of its first charge, and has no attraction between electron and hole. Each method's edges are its own highest filled and lowest empty levels of the same cell with nothing added. They can be tail states, and they and the film's own traps can lie on the miscoordinated atoms that a fast quench leaves. U is the level at which a charge gains an electron less that at which it loses one. It is given only at sites where every carrier is on or beside the defect, and the spin on the Co changes in both steps with no bond between anions made or broken, so its mean needn't be the difference of the mean levels. A carrier counts as spread if under about half of it lies in a sphere of 15 atoms' volume. So small a cell can't hold a shallow, hydrogen-like state. A state with no unpaired electron is spin-restricted. Each method has its own state of each charge, which is the lowest that it found, except that one with a spread carrier has to be 0.7 eV lower to count, and one with a carrier trapped elsewhere 0.5 eV. Charges that weren't tried can be lower, as the film itself can trap further carriers. A bond is any contact within 0.45 Å of the covalent radii's sum that no third atom bridges at over 80°. Formation energies have the Fermi level at the method's own valence edge, and exchange atoms with fcc Co and ω-Zr. They leave out what the glass itself gained, where undoing the defect shows a gain. If the Co held all the change, its formal valence would be the charge plus 4. An atom's spin or share is that in its Voronoi cell.", "charges_tried": ["+1", "0", "−1", "−2", "−3"], "site": "4 of 6", "place_angstrom": [8.38, 7.53, 10.12], "bonds_of_the_Zr_that_was_there_in_r2scan": "O at 2.01, O at 2.04, O at 2.04, O at 2.06, O at 2.13, O at 2.17 Å", "the_host_cells_atoms_by_number_of_bonds_in_r2scan": {"O": {"2": 1, "3": 39, "4": 31, "5": 1}, "Zr": {"5": 1, "6": 10, "7": 18, "8": 6, "9": 1}}, "structure_before_relaxing_made_from_the_r2scan_host": {"lattice_angstrom": [[11.041, -0.107, 0.122], [-0.105, 10.782, 0.028], [0.122, 0.026, 10.953]], "positions_angstrom": {"O1": [5.51, 8.08, 8.32], "O2": [8.86, 9.59, 6.84], "O3": [7.61, 2.28, 3.08], "O4": [1.16, 2.98, 8.62], "O5": [11.15, 0.5, 3.02], "O6": [10.38, 8.75, 3.16], "O7": [1.52, 3.02, 2.98], "O8": [6.47, 6.99, 5.69], "O9": [3.62, 4.67, 4.07], "O10": [1.68, 5.75, 6.64], "O11": [10.13, 2.62, 3.97], "O12": [0.01, 10.02, 5.31], "O13": [8.97, 2.96, 6.81], "O14": [3.44, 6.19, 1.74], "O15": [5.95, 10.81, 1.0], "O16": [10.96, 1.45, 0.61], "O17": [1.36, 7.7, 2.43], "O18": [6.65, 10.37, 7.87], "O19": [3.98, 9.47, 10.57], "O20": [6.3, 4.5, 7.44], "O21": [0.98, 7.93, 10.6], "O22": [0.72, 5.46, 1.34], "O23": [4.55, 5.43, 10.55], "O24": [4.47, 9.23, 6.11], "O25": [5.47, 8.26, 1.84], "O26": [9.02, 11.32, 9.09], "O27": [6.74, 1.75, 6.03], "O28": [7.2, 5.17, 1.77], "O29": [3.93, 6.95, 5.13], "O30": [5.68, 6.32, 3.46], "O31": [2.52, 0.99, 10.52], "O32": [7.64, -1.32, 10.39], "O33": [5.76, 2.84, 0.75], "O34": [9.82, 8.29, 8.94], "O35": [1.56, 7.88, 5.03], "O36": [2.75, 9.08, 8.3], "O37": [1.91, 10.08, 1.52], "O38": [4.08, 3.5, 6.29], "O39": [7.22, 4.72, 9.86], "O40": [0.88, 5.55, 4.19], "O41": [8.94, 8.22, 0.98], "O42": [7.56, 8.13, 3.37], "O43": [6.88, 9.59, 5.28], "O44": [6.84, 4.45, 4.73], "O45": [9.06, 0.79, 5.12], "O46": [0.67, 7.89, 7.31], "O47": [8.34, 10.53, 2.71], "O48": [5.5, -0.41, 3.36], "O49": [9.83, 6.15, 10.54], "O50": [5.21, 0.97, 9.47], "O51": [3.99, 3.34, 8.91], "O52": [4.86, 1.91, 4.15], "O53": [9.47, 3.35, 9.7], "O54": [9.57, 6.08, 2.7], "O55": [1.84, 5.56, 9.3], "O56": [7.26, 2.23, 8.6], "O57": [9.19, 7.46, 5.36], "O58": [6.47, 7.07, 10.67], "O59": [8.13, 1.59, 0.54], "O60": [2.18, 0.72, 4.27], "O61": [10.13, 5.5, 7.65], "O62": [3.83, 1.21, 1.72], "O63": [4.37, 0.84, 7.04], "O64": [9.39, 4.86, 4.84], "O65": [3.43, 8.74, 3.34], "O66": [2.5, 3.34, 0.59], "O67": [1.54, 2.87, 5.88], "O68": [10.7, 0.94, 7.19], "O69": [9.55, 3.51, 1.63], "O70": [7.68, 6.7, 8.24], "O71": [0.52, 10.59, 9.18], "O72": [4.08, 5.98, 7.49], "Zr73": [10.72, 9.62, 7.65], "Zr74": [2.8, 7.58, 6.77], "Zr75": [7.3, 9.25, 1.59], "Zr76": [3.0, 2.78, 4.47], "Zr77": [8.45, 4.33, 8.25], "Zr78": [0.15, 6.69, 9.0], "Zr79": [5.44, 2.51, 7.7], "Zr80": [7.26, 0.61, 10.04], "Zr81": [1.66, 1.44, 1.62], "Zr82": [7.89, 3.7, 0.48], "Zr83": [10.78, 4.38, 3.03], "Zr84": [10.85, 1.71, 9.5], "Zr85": [5.32, 11.05, 5.41], "Zr86": [4.04, 9.83, 1.67], "Zr87": [5.87, 1.57, 2.38], "Zr88": [5.1, 5.24, 5.52], "Zr89": [5.41, 8.26, 4.19], "Zr90": [10.85, 6.29, 5.84], "Zr91": [1.23, 9.45, 3.61], "Zr92": [1.96, 9.71, 10.28], "Zr93": [7.88, 6.15, 3.91], "Zr94": [2.4, 4.1, 7.58], "Zr95": [9.0, 9.47, 4.52], "Zr96": [2.4, 5.25, 0.23], "Zr97": [5.48, 6.19, 1.32], "Zr98": [2.59, 6.54, 3.58], "Zr99": [8.26, 3.01, 4.91], "Zr100": [0.26, 1.38, 5.06], "Zr101": [9.49, 1.45, 2.2], "Zr102": [7.15, 8.35, 7.05], "Zr103": [4.1, 2.28, 10.67], "Zr104": [10.69, 7.28, 1.55], "Zr105": [8.44, 0.9, 7.16], "Zr106": [4.62, 9.93, 8.41], "Zr107": [5.67, 6.0, 8.92], "Co108": [8.38, 7.53, 10.12]}}, "gap_in_hse06_ev": 4.98, "gap_in_r2scan_ev": 3.82, "levels": [{"charges": "+1/0", "above_valence_edge_in_hse06_ev": 0.69, "below_conduction_edge_in_hse06_ev": 4.29, "above_valence_edge_in_r2scan_ev": 0.39, "notes_on_hse06": ["Here the spin changes on the atoms beside the Co, and hardly on the Co itself."]}, {"charges": "0/−1", "above_valence_edge_in_hse06_ev": 1.33, "below_conduction_edge_in_hse06_ev": 3.65, "above_valence_edge_in_r2scan_ev": 1.09}, {"charges": "−1/−2", "above_valence_edge_in_hse06_ev": 2.24, "below_conduction_edge_in_hse06_ev": 2.74, "above_valence_edge_in_r2scan_ev": 2.05}, {"charges": "−2/−3", "above_valence_edge_in_hse06_ev": 4.72, "below_conduction_edge_in_hse06_ev": 0.26, "above_valence_edge_in_r2scan_ev": 3.51}], "vertical_levels": [{"from_charge": "+1", "to_charge": "0", "above_valence_edge_in_hse06_ev": 1.76, "below_conduction_edge_in_hse06_ev": 3.22}, {"from_charge": "0", "to_charge": "−1", "above_valence_edge_in_hse06_ev": 2.18, "below_conduction_edge_in_hse06_ev": 2.8}, {"from_charge": "−1", "to_charge": "0", "above_valence_edge_in_hse06_ev": -0.09, "below_conduction_edge_in_hse06_ev": 5.07, "notes_on_hse06": ["Here it lies within the valence band."]}, {"from_charge": "−1", "to_charge": "−2", "above_valence_edge_in_hse06_ev": 3.32, "below_conduction_edge_in_hse06_ev": 1.65}, {"from_charge": "−2", "to_charge": "−1", "above_valence_edge_in_hse06_ev": 1.24, "below_conduction_edge_in_hse06_ev": 3.74}, {"from_charge": "−3", "to_charge": "−2", "above_valence_edge_in_hse06_ev": 3.7, "below_conduction_edge_in_hse06_ev": 1.28}], "u_by_charge_in_hse06_ev": {"−1": 0.91, "−2": 2.48}, "states_in_hse06": [{"charge": "+1", "unpaired_electrons": 2, "carriers": "on or beside the defect", "lowest_of_the_charges_tried_at_fermi_levels": "below 0.69 eV", "formation_energy_in_r2scan_ev": 7.23, "correction_included_in_hse06_ev": -0.05, "bonds_of_the_added_Co": "O at 1.75, O at 1.81, O at 1.83, O at 1.87, O at 1.93, O at 2.04 Å", "atoms_with_most_spin": [{"atom": "Co108", "spin": 1.01}, {"atom": "O58", "spin": 0.74, "from_the_added_atom_angstrom": 1.8, "bonds": "Co at 1.83, Zr at 2.18, Zr at 2.45 Å"}, {"atom": "O28", "spin": 0.21, "from_the_added_atom_angstrom": 3.9, "bonds": "Zr at 1.99, Zr at 2.06, Zr at 2.74 Å"}, {"atom": "O34", "spin": 0.11, "from_the_added_atom_angstrom": 1.8, "bonds": "Co at 1.75, Zr at 2.13, Zr at 2.17 Å"}], "other_minima": [{"uncorrected_energy_over_this_in_hse06_ev": 0.14, "unpaired_electrons": 2}, {"uncorrected_energy_over_this_in_hse06_ev": 0.2, "unpaired_electrons": 4}, {"uncorrected_energy_over_this_in_hse06_ev": 0.7, "unpaired_electrons": 4}], "unpaired_electrons_tried_in_either_method": [0, 2, 4], "starts": {"HSE06": 6, "r²SCAN": 17}, "largest_force_ev_per_angstrom": 0.025, "relaxed_positions_of_atoms_that_moved_over_0.15_angstrom": {"O23": [4.64, 5.86, 10.53], "O32": [7.58, -1.45, 10.27], "O34": [9.84, 8.32, 9.09], "O41": [9.16, 8.46, 0.71], "O49": [9.69, 6.3, 10.52], "O58": [7.2, 7.1, 11.17], "O66": [2.62, 3.44, 0.56], "O70": [7.7, 6.92, 8.51], "Zr75": [7.35, 9.14, 1.49], "Zr93": [7.96, 6.21, 4.05], "Co108": [8.57, 7.75, 10.16]}}, {"charge": "0", "unpaired_electrons": 1, "carriers": "on or beside the defect", "lowest_of_the_charges_tried_at_fermi_levels": "above 0.69 eV and below 1.33 eV", "formation_energy_in_r2scan_ev": 7.62, "bonds_of_the_added_Co": "O at 1.82, O at 1.82, O at 1.83, O at 1.84, O at 1.94, O at 2.07 Å", "atoms_with_most_spin": [{"atom": "Co108", "spin": 1.03}], "other_minima": [{"uncorrected_energy_over_this_in_hse06_ev": 0.29, "unpaired_electrons": 3}, {"uncorrected_energy_over_this_in_hse06_ev": 0.42, "unpaired_electrons": 5}, {"uncorrected_energy_over_this_in_hse06_ev": 0.53, "unpaired_electrons": 5}], "unpaired_electrons_tried_in_either_method": [1, 3, 5], "starts": {"HSE06": 6, "r²SCAN": 15}, "largest_force_ev_per_angstrom": 0.024, "relaxed_positions_of_atoms_that_moved_over_0.15_angstrom": {"O23": [4.65, 5.83, 10.53], "O28": [6.96, 4.86, 1.78], "O32": [7.66, -1.38, 10.22], "O33": [5.75, 2.66, 0.66], "O41": [9.18, 8.47, 0.72], "O49": [9.63, 6.29, 10.5], "O58": [7.17, 7.21, 11.26], "O66": [2.64, 3.45, 0.56], "O70": [7.69, 6.88, 8.51], "Zr75": [7.31, 9.08, 1.44], "Zr93": [7.97, 6.22, 4.09], "Zr102": [7.17, 8.42, 7.19], "Co108": [8.54, 7.74, 10.19]}}, {"charge": "−1", "unpaired_electrons": 4, "carriers": "on or beside the defect", "lowest_of_the_charges_tried_at_fermi_levels": "above 1.33 eV and below 2.24 eV", "formation_energy_in_r2scan_ev": 8.71, "correction_included_in_hse06_ev": 0.15, "bonds_of_the_added_Co": "O at 1.83, O at 1.85, O at 1.93, O at 2.09, O at 2.20, O at 2.31 Å", "atoms_with_most_spin": [{"atom": "Co108", "spin": 3.17}, {"atom": "O58", "spin": 0.22, "from_the_added_atom_angstrom": 1.8, "bonds": "Co at 1.83, Zr at 2.06, Zr at 2.28 Å"}, {"atom": "O34", "spin": 0.18, "from_the_added_atom_angstrom": 1.9, "bonds": "Co at 1.85, Zr at 2.10, Zr at 2.12 Å"}, {"atom": "O41", "spin": 0.14, "from_the_added_atom_angstrom": 1.9, "bonds": "Co at 1.93, Zr at 2.02, Zr at 2.07 Å"}], "other_minima": [{"uncorrected_energy_over_this_in_hse06_ev": 0.01, "unpaired_electrons": 0}, {"uncorrected_energy_over_this_in_hse06_ev": 0.16, "unpaired_electrons": 2}], "unpaired_electrons_tried_in_either_method": [0, 2, 4], "starts": {"HSE06": 3, "r²SCAN": 16}, "largest_force_ev_per_angstrom": 0.034, "relaxed_positions_of_atoms_that_moved_over_0.15_angstrom": {"O23": [4.55, 5.67, 10.51], "O33": [5.36, 2.95, 0.91], "O39": [7.18, 4.59, 9.79], "O41": [9.0, 8.26, 0.85], "O49": [9.62, 5.97, 10.54], "O53": [9.59, 3.4, 9.55], "O58": [6.77, 7.03, 10.69], "O59": [8.03, 1.95, 0.52], "O69": [9.74, 3.51, 1.64], "Zr78": [-0.01, 6.65, 9.06], "Zr80": [7.3, 0.79, 10.11], "Zr82": [8.4, 4.22, 0.33], "Co108": [8.37, 7.73, 10.12]}}, {"charge": "−2", "unpaired_electrons": 3, "carriers": "on or beside the defect", "lowest_of_the_charges_tried_at_fermi_levels": "above 2.24 eV and below 4.72 eV", "formation_energy_in_r2scan_ev": 10.76, "correction_included_in_hse06_ev": 0.43, "bonds_of_the_added_Co": "O at 1.95, O at 1.97, O at 2.01, O at 2.20, O at 2.27, O at 2.28 Å", "atoms_with_most_spin": [{"atom": "Co108", "spin": 2.7}], "other_minima": [{"uncorrected_energy_over_this_in_hse06_ev": 0.59, "unpaired_electrons": 1}], "unpaired_electrons_tried_in_either_method": [1, 3], "starts": {"HSE06": 2, "r²SCAN": 18}, "largest_force_ev_per_angstrom": 0.02, "relaxed_positions_of_atoms_that_moved_over_0.15_angstrom": {"O15": [5.97, 10.92, 1.11], "O18": [6.59, 10.38, 7.68], "O32": [7.55, -1.11, 10.35], "O33": [5.37, 2.95, 0.93], "O41": [9.02, 8.28, 0.85], "O49": [9.72, 5.94, 10.6], "O53": [9.59, 3.41, 9.55], "O59": [8.06, 1.97, 0.54], "O69": [9.76, 3.5, 1.65], "Zr75": [7.35, 9.2, 1.43], "Zr78": [-0.01, 6.7, 9.06], "Zr80": [7.3, 0.84, 10.15], "Zr82": [8.46, 4.26, 0.34], "Co108": [8.36, 7.69, 10.06]}}, {"charge": "−3", "unpaired_electrons": 2, "carriers": "on or beside the defect", "lowest_of_the_charges_tried_at_fermi_levels": "above 4.72 eV", "formation_energy_in_r2scan_ev": 14.27, "correction_included_in_hse06_ev": 0.86, "bonds_of_the_added_Co": "O at 1.98, O at 2.06, O at 2.10, O at 2.17, O at 2.25 Å", "atoms_with_most_spin": [{"atom": "Co108", "spin": 2.1}, {"atom": "Zr102", "spin": -0.14, "from_the_added_atom_angstrom": 2.9, "bonds": "O at 2.08, O at 2.09, O at 2.10, O at 2.12, O at 2.26, O at 2.27, O at 2.73 Å"}], "other_minima": [{"uncorrected_energy_over_this_in_hse06_ev": 0.03, "unpaired_electrons": 4, "carriers": "some trapped elsewhere in the film"}], "unpaired_electrons_tried_in_either_method": [0, 2, 4], "starts": {"HSE06": 2, "r²SCAN": 15}, "largest_force_ev_per_angstrom": 0.025, "relaxed_positions_of_atoms_that_moved_over_0.15_angstrom": {"O15": [5.97, 10.92, 1.14], "O18": [6.58, 10.38, 7.65], "O32": [7.44, -1.07, 10.31], "O33": [5.38, 2.94, 0.96], "O41": [9.06, 8.33, 0.79], "O47": [8.36, 10.47, 2.57], "O49": [9.84, 5.92, 10.7], "O53": [9.59, 3.43, 9.56], "O57": [9.3, 7.55, 5.44], "O59": [8.09, 1.97, 0.57], "O69": [9.76, 3.49, 1.67], "O70": [7.7, 6.53, 8.15], "Zr75": [7.38, 9.16, 1.37], "Zr78": [-0.03, 6.73, 9.09], "Zr80": [7.29, 0.89, 10.18], "Zr82": [8.52, 4.32, 0.34], "Zr87": [5.77, 1.68, 2.43], "Zr93": [7.82, 6.08, 3.79], "Zr102": [7.27, 8.28, 7.11], "Zr106": [4.75, 9.93, 8.53], "Co108": [8.18, 7.87, 9.78]}}]}